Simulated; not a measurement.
{"formula": "Ge", "space_group": "Fd-3m", "property": "point defect", "of": {"defect": "interstitial Cu"}, "method": {"name": "DD-RSH-CAM supercell at one k-point, with the atoms relaxed from where r²SCAN left them after a search in PBEsol, and corrected for its size, with r²SCAN's changes of energy in a larger supercell of 128 atoms", "program": "VASP 6.6.1, with our DFT code for the band gap and the permittivities, and pydefect 0.10.1 for the correction", "known_error": "This sort of defect wasn't checked systematically, but donors' levels deeper than 0.1 eV were 0.4 eV from measured ones on average, and anion vacancies' 0.2 eV; those tests had no larger supercell and no relaxation in the hybrid. This method failed a later check on impurities in Ge, which was that check's only host with a gap under 1 eV. It missed 3 of 7 measured levels, and we allowed at most a fifth. With each missed one put at a band edge, it was off by 30% of the gap on average, and a guess of mid-gap by 38%. That leaves out 23 more, which it hadn't settled or hadn't been run for."}, "notes": ["Charges from +3 to −1 were calculated, in a supercell of 54 atoms whose images lie 12.0 Å apart. There, at one mean-value k-point, away from Γ, VASP relaxed eight defect structures with PBEsol, and then, with r²SCAN, the best at each charge that the defect held. A relaxation stops, often at its first step in the second functional, once it is predicted to gain under 4 meV more in the first or 8 meV in the second, and that gain is counted. One that runs out of steps may have up to 50 meV left. The size correction (after Kumagai and Oba) uses a static permittivity of 17.5. Across a direct gap of only 0.37 eV that permittivity may be too large, and so the correction too small.", "Where Cu has a partly filled d or f shell, its levels are less sure, since its starting structures and spins are r²SCAN's, and a hybrid too can misplace such a shell.", "A shallow level's depth isn't the hybrid's own, since the model takes its mass and permittivity from the study in r²SCAN."], "caution": "Some of these results are doubtful; see the notes after them.", "values": {"host_band_gap_eV": 0.69, "stable_charges": [1, 0], "transition_levels": [{"charges": "+1/0", "above_valence_band_eV": 0.69, "below_conduction_band_eV": 0.0, "kind": "shallow donor"}]}, "measured": ["Measured on Ge (Fd-3m): defect level above the valence band 0.23 eV (single crystal, for Cu, interstitial, deep donor, DLTS).", "Measured on Ge (Fd-3m): defect level above the valence band 0.23 eV (for Cu, interstitial Cu, deep donor, level H3, p-type, DLTS)."], "structure": {"origin_choice": 2, "cell": {"a": 5.673}, "sites": [["Ge", "8a", 0.125, 0.125, 0.125]], "relaxed_in": "r²SCAN", "starting_structure": "a measured one from the Crystallography Open Database"}, "ground_state": {"method": "r²SCAN", "program": "our DFT code", "energy_above_hull_meV_per_atom": 0, "magnetic_order": "none"}, "notes_on_the_results": {"notes": ["VASP then relaxed the perfect cell and three of the defect's structures in DD-RSH-CAM, on the same lattice. The perfect cell's atoms hardly moved. The valence-band top is the perfect cell's highest level, moved by r²SCAN's step from its k-point to the true top, and the gap of 0.7 eV is DD-RSH-CAM's by our DFT code. DD-RSH-CAM's share of exact exchange falls from 100% at short range to 6% at long range, which is the inverse of the crystal's electronic permittivity, and is half way between at 0.4 Å.", "With r²SCAN, VASP also relaxed the states that are stable or nearly so in a larger supercell, of 128 atoms whose images lie 16.0 Å apart, and corrected them likewise. That changed their energies by 0.00 eV at +1 and −0.02 eV at 0. DD-RSH-CAM wasn't run in that cell, and its energies at those charges are given the same changes.", "As the Fermi level rises through the gap, the defect's charge goes from +1 to 0. (+1/0) is shallow: no deeper state of its electron was found, and a hydrogen-like model with a calculated band mass of 0.048 free-electron masses binds it by under 0.01 eV. No negative state was found to be stable in the gap (though the crossing (+1/−1) lies only 0.34 eV inside the conduction band).", "Counting from the valence-band top, the study from r²SCAN's energies, in HSE06's gap of 0.8 eV, has (+1/0) shallow, under 0.01 eV from the conduction-band bottom by a hydrogen-like model.", "At a charge of +1, it has 10 Ge at 2.52 to 2.89 Å.", "The defect's own relaxation in DD-RSH-CAM gained 0.01 eV at +1, 0.01 eV at 0 and 0.01 eV at −1.", "With so narrow a gap in r²SCAN the bands are far from parabolic, so the band mass is rough, and so is a shallow level's depth. Only the nearest neighbours are listed, so longer bonds may be left out.", "The remaining notes are on the crystal's structure and ground state.", "In r²SCAN, a gap as narrow as this crystal's is often half the real one, or less."]}, "run_times": {"this_property": ["Our DFT code, r²SCAN DFPT permittivity and Born charges with their ground state (2 atoms, 9×9×9 k-mesh, 9×9×9 k-mesh for the density and further k-points of its own for the field's response): 17 s on 4 vCPUs (Intel Xeon).", "Our DFT code, RPA@r²SCAN dielectric matrix at one q-point with its ground state (2 atoms, 2×2×2 k-mesh, 410 empty bands, 150 eV screening cutoff): 4 s on 4 vCPUs (Intel Xeon).", "Our DFT code, DD-RSH-CAM single point (2 atoms, 7×7×7 k-mesh): 5 s on 16 vCPUs (AMD EPYC).", "Our DFT code, DD-RSH-CAM's screened stand-in single point with band energies (2 atoms, 7×7×7 k-mesh, bands at 3 k-points): 13 s on 16 vCPUs (AMD EPYC).", "Our DFT code, r²SCAN single point (2 atoms, 6×6×6 k-mesh): 4 s on 4 vCPUs (Intel Xeon).", "Our DFT code, HSE06 single point with band energies (2 atoms, 7×7×7 k-mesh, bands at 3 k-points): 10 s on 16 vCPUs (AMD EPYC).", "Our DFT code, r²SCAN single point with band energies (2 atoms, 7×7×7 k-mesh, bands at 4 k-points): 5 s on 4 vCPUs (Intel Xeon).", "Our DFT code, r²SCAN DFPT Γ-point phonons, permittivity and Born charges with their ground state (2 atoms, 9×9×9 k-mesh, 9×9×9 k-mesh for the density and further k-points of its own for the field's response): 20 s on 4 vCPUs (Intel Xeon).", "pydefect, finite-size charge corrections, 12 runs: 2 to 3 s each on 4 vCPUs (AMD EPYC), summing to 25 s.", "Its runs, timed or not, include those on the perfect crystal, and the semilocal search for the defect's structures."]}}